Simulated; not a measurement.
{"series": "Permittivity and gap: rutile TiO₂ with 2 Sc for Ti and 1 O vacancy in 8 formula units, in the lowest arrangement found, as a (hkl) film clamped to the lattice of IrO₂", "what_changes": "the film's plane", "about": "These values are gathered from the members' own records, and the series may have further members that aren't given here. A pair of members is compared in the methods that have both. The methods disagree on it if two put it in opposite orders, each by more than any stated margin, and it's otherwise too close to tell if one is within that margin. Signs are counted likewise. A percentage is null where the mean size is within the margin. Agreement between methods doesn't show that they're right.", "quantities": [{"quantity": "1000 over the static permittivity normal to the film", "methods_and_checks": ["DFT in VASP at 0 K, in small ordered cells, from structures that the learned potential PET-MAD proposed. Each functional has its own relaxations. A ferroelectric cell's permittivity is that of one frozen domain. So a dopant or strain that makes it more polar can lower it here, and yet raise it at room temperature, by bringing the Curie point nearer. No such permittivity has a check against measurements. Of the checks against measurements that bear on such cells, r²SCAN+rVV10 passed 1 and missed 4, as the members' records say. It missed the check of changes with doping and alloying. A doped cell is one arrangement in one shape of cell, either of which can decide the sign of a change. Undoped rutile TiO₂ is much too soft here. Its permittivity in r²SCAN+rVV10 is about 270 along a and 440 along c, against a measured 90 and 167 at room temperature, and 115 and 251 at 4 K (Samara and Peercy). So it probably turns polar too readily with strain or dopants. In PBEsol even the stress-free crystal distorts, by its vibration at (½, ½, ¼), which the real one doesn't."], "members": [{"member": "(101)", "note": "As the cell repeats, its added Sc atoms form endless sheets of sites under 4.7 Å apart. By formal charges, its ions' shifts give a polarisation in µC/cm² of 7 in r²SCAN+rVV10, 7.6 in PBEsol and 6 in the LDA. Since the film keeps the shear of its dopants' order, lengths in its plane differ by up to 2.5% in r²SCAN+rVV10 from those of an unsheared film on that electrode, whose permittivity could differ by tens of percent. Its own record lists a doubt.", "r²SCAN+rVV10": 23.8, "PBEsol": 22.5, "LDA": 24.1}, {"member": "(110)", "note": "As the cell repeats, its added Sc atoms form endless sheets of sites under 4.7 Å apart. By formal charges, its ions' shifts give a polarisation in µC/cm² of 11.6 in r²SCAN+rVV10, 12.5 in PBEsol and 10.1 in the LDA. Since the film keeps the shear of its dopants' order, lengths in its plane differ by up to 3.1% in r²SCAN+rVV10 from those of an unsheared film on that electrode, whose permittivity could differ by tens of percent. Its own record lists a doubt.", "r²SCAN+rVV10": 53.2, "PBEsol": 52.5, "LDA": 47.0}], "agreement": {"margin": 0.5, "all methods": {"on_each_member's_sign": {"agree": 2, "disagree": 0}, "on_each_pair's_order": {"agree": 1, "disagree": 0}}, "PBEsol against r²SCAN+rVV10": {"on_each_member's_sign": {"agree": 2, "disagree": 0}, "on_each_pair's_order": {"agree": 1, "disagree": 0}, "mean_difference": -1.0, "mean_absolute_difference_as_percent_of_the_mean_size": 2.6, "mean_absolute_difference_in_changes_between_members_as_percent_of_their_mean_size": 2.0}, "LDA against r²SCAN+rVV10": {"on_each_member's_sign": {"agree": 2, "disagree": 0}, "on_each_pair's_order": {"agree": 1, "disagree": 0}, "mean_difference": -2.95, "mean_absolute_difference_as_percent_of_the_mean_size": 8.4, "mean_absolute_difference_in_changes_between_members_as_percent_of_their_mean_size": 22.1}}}, {"quantity": "1000 over the mean static permittivity", "methods_and_checks": ["DFT in VASP at 0 K, in small ordered cells, from structures that the learned potential PET-MAD proposed. Each functional has its own relaxations. A ferroelectric cell's permittivity is that of one frozen domain. So a dopant or strain that makes it more polar can lower it here, and yet raise it at room temperature, by bringing the Curie point nearer. No such permittivity has a check against measurements. Of the checks against measurements that bear on such cells, r²SCAN+rVV10 passed 1 and missed 4, as the members' records say. It missed the check of changes with doping and alloying. A doped cell is one arrangement in one shape of cell, either of which can decide the sign of a change. Undoped rutile TiO₂ is much too soft here. Its permittivity in r²SCAN+rVV10 is about 270 along a and 440 along c, against a measured 90 and 167 at room temperature, and 115 and 251 at 4 K (Samara and Peercy). So it probably turns polar too readily with strain or dopants. In PBEsol even the stress-free crystal distorts, by its vibration at (½, ½, ¼), which the real one doesn't."], "members": [{"member": "(101)", "note": "As the cell repeats, its added Sc atoms form endless sheets of sites under 4.7 Å apart. By formal charges, its ions' shifts give a polarisation in µC/cm² of 7 in r²SCAN+rVV10, 7.6 in PBEsol and 6 in the LDA. Since the film keeps the shear of its dopants' order, lengths in its plane differ by up to 2.5% in r²SCAN+rVV10 from those of an unsheared film on that electrode, whose permittivity could differ by tens of percent. Its own record lists a doubt.", "r²SCAN+rVV10": 27.1, "PBEsol": 26.1, "LDA": 27.0}, {"member": "(110)", "note": "As the cell repeats, its added Sc atoms form endless sheets of sites under 4.7 Å apart. By formal charges, its ions' shifts give a polarisation in µC/cm² of 11.6 in r²SCAN+rVV10, 12.5 in PBEsol and 10.1 in the LDA. Since the film keeps the shear of its dopants' order, lengths in its plane differ by up to 3.1% in r²SCAN+rVV10 from those of an unsheared film on that electrode, whose permittivity could differ by tens of percent. Its own record lists a doubt.", "r²SCAN+rVV10": 26.5, "PBEsol": 24.5, "LDA": 24.8}], "agreement": {"margin": 0.4, "all methods": {"on_each_member's_sign": {"agree": 2, "disagree": 0}, "on_each_pair's_order": {"agree": 1, "disagree": 0}}, "PBEsol against r²SCAN+rVV10": {"on_each_member's_sign": {"agree": 2, "disagree": 0}, "on_each_pair's_order": {"agree": 1, "disagree": 0}, "mean_difference": -1.5, "mean_absolute_difference_as_percent_of_the_mean_size": 5.6, "mean_absolute_difference_in_changes_between_members_as_percent_of_their_mean_size": 166.7}, "LDA against r²SCAN+rVV10": {"on_each_member's_sign": {"agree": 2, "disagree": 0}, "on_each_pair's_order": {"agree": 1, "disagree": 0}, "mean_difference": -0.9, "mean_absolute_difference_as_percent_of_the_mean_size": 3.4, "mean_absolute_difference_in_changes_between_members_as_percent_of_their_mean_size": 266.7}}}, {"quantity": "the permittivity between fields of ±1 MV/cm normal to the film", "methods_and_checks": ["DFT in VASP at 0 K, in small ordered cells, from structures that the learned potential PET-MAD proposed. Each functional has its own relaxations. Of the checks against measurements that bear on such cells, r²SCAN+rVV10 passed none and missed 1, as the members' records say. A doped cell is one arrangement in one shape of cell, either of which can decide the sign of a change."], "members": [{"member": "(101)", "note": "As the cell repeats, its added Sc atoms form endless sheets of sites under 4.7 Å apart. Since the film keeps the shear of its dopants' order, lengths in its plane differ by up to 2.5% in r²SCAN+rVV10 from those of an unsheared film on that electrode, whose permittivity could differ by tens of percent. Its own record lists a doubt.", "r²SCAN+rVV10": 41.9, "PBEsol": 44.3, "LDA": 41.4}, {"member": "(110)", "note": "As the cell repeats, its added Sc atoms form endless sheets of sites under 4.7 Å apart. Since the film keeps the shear of its dopants' order, lengths in its plane differ by up to 3.1% in r²SCAN+rVV10 from those of an unsheared film on that electrode, whose permittivity could differ by tens of percent. Its own record lists a doubt.", "r²SCAN+rVV10": 18.8, "PBEsol": 19.0, "LDA": 21.3}], "agreement": {"margin": 1.2, "all methods": {"on_each_member's_sign": {"agree": 2, "disagree": 0}, "on_each_pair's_order": {"agree": 1, "disagree": 0}}, "PBEsol against r²SCAN+rVV10": {"on_each_member's_sign": {"agree": 2, "disagree": 0}, "on_each_pair's_order": {"agree": 1, "disagree": 0}, "mean_difference": 1.3, "mean_absolute_difference_as_percent_of_the_mean_size": 4.3, "mean_absolute_difference_in_changes_between_members_as_percent_of_their_mean_size": 9.5}, "LDA against r²SCAN+rVV10": {"on_each_member's_sign": {"agree": 2, "disagree": 0}, "on_each_pair's_order": {"agree": 1, "disagree": 0}, "mean_difference": 1.0, "mean_absolute_difference_as_percent_of_the_mean_size": 4.9, "mean_absolute_difference_in_changes_between_members_as_percent_of_their_mean_size": 13.0}}}, {"quantity": "the gap, in eV", "methods_and_checks": ["DFT in VASP at 0 K, in small ordered cells, from structures that the learned potential PET-MAD proposed. Each functional has its own relaxations, but for the hybrids and any G₀W₀, which are on the r²SCAN+rVV10 structures. Of the checks against measurements that bear on such cells, HSE06 passed 1 and missed none, as the members' records say. A doped cell is one arrangement in one shape of cell, either of which can decide the sign of a change."], "members": [{"member": "(101)", "note": "As the cell repeats, its added Sc atoms form endless sheets of sites under 4.7 Å apart. Since the film keeps the shear of its dopants' order, lengths in its plane differ by up to 2.5% in r²SCAN+rVV10 from those of an unsheared film on that electrode, whose permittivity could differ by tens of percent. Its own record lists a doubt.", "r²SCAN+rVV10": 2.7, "PBEsol": 2.33, "LDA": 2.28, "HSE06": 3.95, "dielectric-dependent hybrid": 3.88}, {"member": "(110)", "note": "As the cell repeats, its added Sc atoms form endless sheets of sites under 4.7 Å apart. Since the film keeps the shear of its dopants' order, lengths in its plane differ by up to 3.1% in r²SCAN+rVV10 from those of an unsheared film on that electrode, whose permittivity could differ by tens of percent. Its own record lists a doubt.", "r²SCAN+rVV10": 2.86, "PBEsol": 2.48, "LDA": 2.4, "HSE06": 4.12, "dielectric-dependent hybrid": 4.08}], "agreement": {"margin": 0.02, "all methods": {"on_each_member's_sign": {"agree": 2, "disagree": 0}, "on_each_pair's_order": {"agree": 1, "disagree": 0}}, "PBEsol against r²SCAN+rVV10": {"on_each_member's_sign": {"agree": 2, "disagree": 0}, "on_each_pair's_order": {"agree": 1, "disagree": 0}, "mean_difference": -0.375, "mean_absolute_difference_as_percent_of_the_mean_size": 13.5, "mean_absolute_difference_in_changes_between_members_as_percent_of_their_mean_size": 6.2}, "LDA against r²SCAN+rVV10": {"on_each_member's_sign": {"agree": 2, "disagree": 0}, "on_each_pair's_order": {"agree": 1, "disagree": 0}, "mean_difference": -0.44, "mean_absolute_difference_as_percent_of_the_mean_size": 15.8, "mean_absolute_difference_in_changes_between_members_as_percent_of_their_mean_size": 25.0}, "HSE06 against r²SCAN+rVV10": {"on_each_member's_sign": {"agree": 2, "disagree": 0}, "on_each_pair's_order": {"agree": 1, "disagree": 0}, "mean_difference": 1.26, "mean_absolute_difference_as_percent_of_the_mean_size": 45.1, "mean_absolute_difference_in_changes_between_members_as_percent_of_their_mean_size": 6.3}, "dielectric-dependent hybrid against r²SCAN+rVV10": {"on_each_member's_sign": {"agree": 2, "disagree": 0}, "on_each_pair's_order": {"agree": 1, "disagree": 0}, "mean_difference": 1.2, "mean_absolute_difference_as_percent_of_the_mean_size": 43.2, "mean_absolute_difference_in_changes_between_members_as_percent_of_their_mean_size": 25.0}}}]}